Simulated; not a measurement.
{"material": "amorphous Sc₀.₈Ho₀.₂O₁.₀₉N₀.₂₇ on monolayer WSe₂", "family": "amorphous insulators on monolayer channels", "design": {"channel": "WSe2", "host": "Sc", "guest": "Ho", "share": 0.2, "nitrogen": 0.2}, "what": "one periodic stack of amorphous Sc₀.₈Ho₀.₂O₁.₀₉N₀.₂₇ and monolayer WSe₂, with two interfaces", "formula": "Ho11Sc43W12H8N16O61Se24", "method": "A stack is periodic, with one perfect trigonal prismatic sheet of 12 formula units between the two faces of a film of the insulator. The film was melted and quenched alone by the learned potential PET-MAD, with every mass set to 25 u, and four hydrogens on each face, which extra anions balance (two H₂O in an oxide). Restraints kept it within 21 Å, the anions apart, and each hydrogen on an anion near its face. That potential, with D3's dispersion, laid the sheet on the film and set the stack's height. Then r²SCAN+rVV10 relaxed its atoms for up to about eight steps at Γ, and r²SCAN at one other k-point lined up the sheet and the film's middle by the potentials at their atoms. The insulator's edges are medians over 6 cells of the glass alone, which PET-MAD quenched and r²SCAN relaxed. They are from PBE0 with 1/ε∞ of exact exchange, in one snapshot of PET-MAD's zero-point and 300 K vibrations. The sheet is cut from the 2H crystal, as r²SCAN+rVV10 relaxes that. Its edges are the free sheet's in HSE06, each moved as spin–orbit coupling moves r²SCAN's. The code is our DFT code, but for the crystal, the spin–orbit shifts and the glass's ε∞, which are VASP's.", "check_against_measurements": {"summary": "This method failed its check, against 20 barriers for holes by photoemission on MoS₂ and WS₂ of one or more layers. A change of insulator was 1.31 eV off (root mean square), where 0.5 was allowed and predicting no change gives 1.28. The values were 1.0 eV off, and the worst, one each of TiO₂ and ZnO, 2.5 eV. Three changes of channel on silica were 0.95 eV off, against 0.57. Six conduction edges by internal photoemission were from 0.4 eV too low to 1.4 eV too high. These figures are from before hydrogen was tethered to the anions in the melt. The channel's gap, which the barrier for electrons subtracts, is unchecked, as are the density, the permittivity and the bonds.", "properties": {}}, "known_limit": "Where our DFT code holds a lanthanide's 4f shell in the core, it uses pslibrary's PAW files with an added f projector. That projector was set by agreement with VASP, so a repeat in VASP isn't wholly independent.", "caveats": ["The barriers rest on the dipoles of the film's faces, which the potential and the assumed amount of hydrogen set, and the standard errors leave that out. The potential feels no long-range field, and nothing keeps a film unpolarised. So a stack's barriers are for the film's middle, between faces whose own can differ by 2 eV. An insulator that is grown on a sheet may meet it quite differently, and its screening of the sheet's gap isn't included.", "A stack has a gap if r²SCAN gives it over 0.3 eV at its one k-point. The others are averaged in, and the mean is unsound if they are the majority.", "The learned potential treated Ho as Y. DFT has Ho with its 4f shell in the core, so the edges leave out any 4f levels.", "By our own rule, a cell is partly crystallised if its cations' strongest Bragg peak is over half a perfect crystal's. Glassy ones have 0.15 to 0.4 of it, and some lie between.", "The hybrid's gaps of these glasses can miss those of real films by about 2 eV either way. Silica's is 9.9 eV against a measured 8.9 (Afanas'ev and Stesmans, 2000).", "The quick quench leaves defects in some films, such as molecules of water, or silicon with under four anions."], "this_stack": {"electron_barrier_ev": 2.511, "hole_barrier_ev": 0.173, "r2scan_gap_at_one_k_point_ev": 1.296}, "mean_of_all_stacks": {"electron_barrier_ev": 2.282, "hole_barrier_ev": 0.401, "percent_with_a_gap": 100.0}, "partly_crystallised": false, "strongest_bragg_peak_of_the_cations": 0.245, "closest_pair_across_without_hydrogen": {"atoms": "Se–O", "angstrom": 2.85}, "hydrogens_on_no_anion": 0, "oxygens_with_two_or_more_hydrogens": 0, "quench_ps": 13.8, "structure_from_learned_potential": {"lattice_angstrom": [[11.424, 0.0, 0.0], [-5.712, 9.894, 0.0], [0.0, 0.0, 24.577]], "sites_fractional": [["W", 0.1789, 0.6764, 0.0722], ["Se", 0.8441, 0.3459, 0.0052], ["Se", 0.8431, 0.3425, 0.1396], ["W", 0.3444, 0.0101, 0.0732], ["Se", 0.0106, 0.6788, 0.0057], ["Se", 0.0107, 0.6702, 0.1392], ["W", 0.1766, 0.1776, 0.073], ["Se", 0.8462, 0.8436, 0.0073], ["Se", 0.8401, 0.845, 0.1401], ["W", 0.3427, 0.5092, 0.0726], ["Se", 0.0108, 0.1769, 0.0043], ["Se", 0.0099, 0.1782, 0.1406], ["W", 0.5094, 0.8434, 0.0727], ["Se", 0.1778, 0.5102, 0.0042], ["Se", 0.1762, 0.5088, 0.1401], ["W", 0.5089, 0.3438, 0.073], ["Se", 0.1762, 0.0082, 0.0066], ["Se", 0.1794, 0.0124, 0.1412], ["W", 0.6747, 0.6761, 0.0734], ["Se", 0.343, 0.3427, 0.0047], ["Se", 0.3428, 0.3437, 0.1408], ["W", 0.8443, 0.0129, 0.0726], ["Se", 0.5091, 0.6761, 0.0054], ["Se", 0.5082, 0.6764, 0.1408], ["W", 0.6765, 0.1773, 0.0723], ["Se", 0.3439, 0.8445, 0.0045], ["Se", 0.3435, 0.8431, 0.1407], ["W", 0.8416, 0.5096, 0.0725], ["Se", 0.5098, 0.1776, 0.0054], ["Se", 0.5111, 0.1776, 0.1405], ["W", 0.0111, 0.8432, 0.0747], ["Se", 0.6751, 0.5114, 0.0056], ["Se", 0.6761, 0.5098, 0.1408], ["W", 0.0108, 0.3437, 0.072], ["Se", 0.6765, 0.0101, 0.0051], ["Se", 0.6766, 0.0114, 0.1401], ["N", 0.4135, 0.0479, 0.4142], ["O", 0.2889, 0.4745, 0.5924], ["Sc", 0.8703, 0.9695, 0.8664], ["Sc", 0.6014, 0.0753, 0.565], ["Sc", 0.452, 0.4555, 0.4534], ["Sc", 0.9169, 0.3781, 0.3357], ["Sc", 0.5626, 0.8026, 0.853], ["Sc", 0.9257, 0.9245, 0.4116], ["O", 0.087, 0.4801, 0.5269], ["O", 0.3533, 0.0446, 0.3012], ["O", 0.7278, 0.5861, 0.2801], ["Sc", 0.1715, 0.9493, 0.7326], ["Sc", 0.1205, 0.3241, 0.5595], ["N", 0.3427, 0.0627, 0.8776], ["Sc", 0.915, 0.5888, 0.2725], ["O", 0.5422, 0.9781, 0.6374], ["Ho", 0.729, 0.4145, 0.752], ["O", 0.7613, 0.2559, 0.5918], ["Sc", 0.1359, 0.1795, 0.7916], ["Sc", 0.7718, 0.3973, 0.4265], ["O", 0.3706, 0.9394, 0.7252], ["O", 0.2971, 0.1257, 0.7752], ["O", 0.5652, 0.6494, 0.408], ["O", 0.5882, 0.1339, 0.7935], ["N", 0.6362, 0.9402, 0.4191], ["Sc", 0.2562, 0.6464, 0.3359], ["N", 0.0495, 0.2921, 0.6365], ["Sc", 0.5727, 0.0897, 0.709], ["O", 0.5242, 0.3887, 0.7741], ["Sc", 0.6532, 0.8732, 0.6311], ["Sc", 0.5821, 0.5982, 0.7505], ["Sc", 0.8783, 0.3493, 0.5238], ["N", 0.5649, 0.6414, 0.8281], ["O", 0.1192, 0.4295, 0.3493], ["O", 0.8806, 0.3849, 0.8008], ["Sc", 0.2355, 0.4481, 0.6796], ["O", 0.2475, 0.4135, 0.4623], ["N", 0.773, 0.1229, 0.7184], ["Sc", 0.0651, 0.6151, 0.6802], ["Sc", 0.1267, 0.4862, 0.4421], ["O", 0.6926, 0.2111, 0.4784], ["N", 0.2173, 0.6031, 0.7221], ["Sc", 0.501, 0.2038, 0.4683], ["O", 0.8801, 0.988, 0.6399], ["O", 0.1968, 0.274, 0.7181], ["O", 0.2474, 0.9692, 0.5444], ["Sc", 0.0751, 0.1236, 0.6606], ["O", 0.7064, 0.8326, 0.9078], ["O", 0.7398, 0.2262, 0.3658], ["Sc", 0.2637, 0.0669, 0.3735], ["O", 0.0547, 0.6284, 0.8744], ["O", 0.224, 0.0641, 0.6555], ["O", 0.3906, 0.813, 0.8389], ["O", 0.8576, 0.899, 0.4904], ["Ho", 0.1026, 0.862, 0.878], ["N", 0.8807, 0.5369, 0.357], ["O", 0.9481, 0.1341, 0.8082], ["O", 0.4209, 0.6277, 0.3101], ["O", 0.2671, 0.2971, 0.846], ["O", 0.5999, 0.4074, 0.4196], ["Ho", 0.1979, 0.6592, 0.8096], ["Ho", 0.838, 0.7421, 0.6569], ["Sc", 0.9356, 0.918, 0.2886], ["O", 0.7561, 0.6085, 0.7301], ["Sc", 0.1573, 0.8714, 0.6135], ["O", 0.7008, 0.7547, 0.5883], ["Sc", 0.0978, 0.2372, 0.3427], ["Ho", 0.285, 0.6542, 0.5594], ["O", 0.9319, 0.3654, 0.4333], ["O", 0.4179, 0.8329, 0.3495], ["O", 0.2547, 0.2394, 0.3752], ["O", 0.8121, 0.2299, 0.8885], ["Ho", 0.7194, 0.6108, 0.3711], ["Sc", 0.7945, 0.1355, 0.4331], ["N", 0.2123, 0.7293, 0.6232], ["O", 0.1296, 0.6981, 0.298], ["O", 0.0462, 0.7822, 0.6882], ["O", 0.1209, 0.0085, 0.438], ["O", 0.4395, 0.3287, 0.613], ["O", 0.5068, 0.1783, 0.5529], ["O", 0.7912, 0.8311, 0.3459], ["O", 0.0041, 0.1087, 0.2843], ["O", 0.6931, 0.9697, 0.5524], ["N", 0.0769, 0.9015, 0.3369], ["Sc", 0.188, 0.8868, 0.2748], ["O", 0.0759, 0.0482, 0.8813], ["O", 0.8142, 0.4779, 0.502], ["Sc", 0.7135, 0.6572, 0.8757], ["Sc", 0.6292, 0.339, 0.6105], ["Sc", 0.3642, 0.7856, 0.6768], ["O", 0.8903, 0.4489, 0.6834], ["O", 0.1749, 0.841, 0.8], ["Sc", 0.884, 0.4454, 0.8756], ["O", 0.7108, 0.5389, 0.6085], ["Ho", 0.5397, 0.0575, 0.3375], ["Sc", 0.8704, 0.2734, 0.6622], ["O", 0.8958, 0.7293, 0.4313], ["Sc", 0.0426, 0.7182, 0.3855], ["Ho", 0.6185, 0.801, 0.4893], ["N", 0.1128, 0.1269, 0.5479], ["N", 0.5939, 0.2667, 0.6863], ["Sc", 0.178, 0.2069, 0.4604], ["Ho", 0.5101, 0.5504, 0.6042], ["Sc", 0.3907, 0.8607, 0.4319], ["Sc", 0.5913, 0.8098, 0.3539], ["N", 0.974, 0.796, 0.5758], ["Sc", 0.893, 0.0282, 0.555], ["O", 0.6841, 0.7987, 0.7049], ["O", 0.715, 0.95, 0.8121], ["O", 0.9269, 0.1989, 0.5145], ["Ho", 0.402, 0.2787, 0.7025], ["Sc", 0.7875, 0.1753, 0.8043], ["Ho", 0.7944, 0.6505, 0.5287], ["O", 0.4293, 0.8025, 0.5039], ["O", 0.4356, 0.4984, 0.6922], ["O", 0.9039, 0.4214, 0.2612], ["Sc", 0.3214, 0.1711, 0.5644], ["O", 0.9922, 0.8079, 0.2371], ["O", 0.5587, 0.5782, 0.5124], ["Sc", 0.8228, 0.9809, 0.7394], ["O", 0.4569, 0.7185, 0.6244], ["O", 0.8965, 0.8096, 0.8525], ["N", 0.1954, 0.681, 0.4139], ["N", 0.7188, 0.4707, 0.8737], ["O", 0.0214, 0.005, 0.7341], ["O", 0.6519, 0.9647, 0.2933], ["N", 0.3649, 0.2617, 0.487], ["Sc", 0.4122, 0.2645, 0.8369], ["Sc", 0.3966, 0.9861, 0.8118], ["Sc", 0.0736, 0.9332, 0.515], ["O", 0.971, 0.1294, 0.4034], ["H", 0.9782, 0.8085, 0.1983], ["H", 0.4139, 0.5404, 0.3076], ["H", 0.6732, 0.5843, 0.2499], ["H", 0.7456, 0.0249, 0.2844], ["H", 0.757, 0.181, 0.9191], ["H", 0.3902, 0.0635, 0.913], ["H", 0.6588, 0.395, 0.9006], ["H", 0.1521, 0.1373, 0.8897]]}, "structure_after_r2scan": {"lattice_angstrom": [[11.424, 0.0, 0.0], [-5.712, 9.894, 0.0], [0.0, 0.0, 24.577]], "sites_fractional": [["W", 0.194, 0.7117, 0.0687], ["Se", 0.8589, 0.3809, 0.0007], ["Se", 0.8574, 0.3796, 0.1362], ["W", 0.3595, 0.0469, 0.07], ["Se", 0.0268, 0.7169, 0.0017], ["Se", 0.0239, 0.7039, 0.1347], ["W", 0.1918, 0.2138, 0.0701], ["Se", 0.8614, 0.8813, 0.0042], ["Se", 0.8574, 0.8815, 0.139], ["W", 0.358, 0.546, 0.0705], ["Se", 0.0254, 0.2127, 0.0015], ["Se", 0.0261, 0.2161, 0.1382], ["W", 0.5242, 0.8789, 0.0709], ["Se", 0.1939, 0.5461, 0.0007], ["Se", 0.1909, 0.5456, 0.1379], ["W", 0.5246, 0.3804, 0.0693], ["Se", 0.1925, 0.0464, 0.0028], ["Se", 0.1961, 0.0506, 0.1385], ["W", 0.6909, 0.7148, 0.0709], ["Se", 0.3574, 0.3798, 0.0015], ["Se", 0.3591, 0.3798, 0.1381], ["W", 0.8598, 0.0485, 0.0707], ["Se", 0.5237, 0.7127, 0.0029], ["Se", 0.5237, 0.7126, 0.1393], ["W", 0.6918, 0.2132, 0.0688], ["Se", 0.3602, 0.8805, 0.0017], ["Se", 0.3564, 0.8787, 0.1384], ["W", 0.8554, 0.5449, 0.0676], ["Se", 0.5244, 0.2134, 0.0012], ["Se", 0.5272, 0.2146, 0.1373], ["W", 0.0271, 0.8813, 0.0718], ["Se", 0.6892, 0.5503, 0.0013], ["Se", 0.6918, 0.5459, 0.1372], ["W", 0.0258, 0.3807, 0.0689], ["Se", 0.6909, 0.0429, 0.0027], ["Se", 0.6918, 0.0484, 0.1382], ["N", 0.4078, 0.0358, 0.4162], ["O", 0.2858, 0.4626, 0.5923], ["Sc", 0.864, 0.9512, 0.8654], ["Sc", 0.5915, 0.0638, 0.5688], ["Sc", 0.4514, 0.4523, 0.4543], ["Sc", 0.9112, 0.3712, 0.3364], ["Sc", 0.5558, 0.7881, 0.8526], ["Sc", 0.9111, 0.9184, 0.4167], ["O", 0.0851, 0.4721, 0.526], ["O", 0.3562, 0.0422, 0.3039], ["O", 0.7756, 0.6446, 0.2774], ["Sc", 0.1648, 0.9374, 0.7328], ["Sc", 0.1146, 0.3164, 0.5599], ["N", 0.3318, 0.0434, 0.8788], ["Sc", 0.9358, 0.5963, 0.2749], ["O", 0.535, 0.9651, 0.6399], ["Ho", 0.7219, 0.3991, 0.7502], ["O", 0.7557, 0.2449, 0.5918], ["Sc", 0.13, 0.1678, 0.7905], ["Sc", 0.7702, 0.3972, 0.4283], ["O", 0.3613, 0.9266, 0.7262], ["O", 0.2899, 0.1126, 0.7756], ["O", 0.5623, 0.6426, 0.4091], ["O", 0.5798, 0.1193, 0.7955], ["N", 0.6301, 0.9328, 0.4208], ["Sc", 0.2529, 0.634, 0.3341], ["N", 0.0451, 0.2855, 0.6374], ["Sc", 0.5654, 0.0773, 0.7109], ["O", 0.5192, 0.374, 0.7742], ["Sc", 0.646, 0.8603, 0.6326], ["Sc", 0.5772, 0.583, 0.7501], ["Sc", 0.8744, 0.3444, 0.5243], ["N", 0.5598, 0.6275, 0.8281], ["O", 0.1127, 0.4161, 0.348], ["O", 0.8715, 0.3742, 0.8011], ["Sc", 0.2312, 0.4384, 0.6797], ["O", 0.2458, 0.4039, 0.4602], ["N", 0.7669, 0.1136, 0.7207], ["Sc", 0.0566, 0.6021, 0.6813], ["Sc", 0.124, 0.4765, 0.4411], ["O", 0.6926, 0.2149, 0.4771], ["N", 0.2087, 0.5914, 0.7234], ["Sc", 0.4986, 0.1977, 0.4683], ["O", 0.871, 0.9843, 0.6412], ["O", 0.1922, 0.2635, 0.7182], ["O", 0.2438, 0.9641, 0.5474], ["Sc", 0.0699, 0.1135, 0.6596], ["O", 0.6995, 0.8149, 0.9081], ["O", 0.7357, 0.2174, 0.3653], ["Sc", 0.2545, 0.0481, 0.3758], ["O", 0.0465, 0.6175, 0.8767], ["O", 0.2202, 0.0551, 0.6572], ["O", 0.3825, 0.796, 0.8381], ["O", 0.8492, 0.8893, 0.4947], ["Ho", 0.0934, 0.8438, 0.8774], ["N", 0.8833, 0.536, 0.3576], ["O", 0.9414, 0.1189, 0.81], ["O", 0.4214, 0.618, 0.3107], ["O", 0.2586, 0.275, 0.8483], ["O", 0.5974, 0.4045, 0.4194], ["Ho", 0.1881, 0.6468, 0.8104], ["Ho", 0.8314, 0.7292, 0.6577], ["Sc", 0.9329, 0.8908, 0.292], ["O", 0.7505, 0.5923, 0.7292], ["Sc", 0.1527, 0.8609, 0.6153], ["O", 0.6965, 0.7459, 0.5897], ["Sc", 0.0896, 0.2216, 0.3423], ["Ho", 0.2794, 0.6409, 0.5609], ["O", 0.9284, 0.3606, 0.4322], ["O", 0.4134, 0.8241, 0.3496], ["O", 0.2426, 0.2185, 0.3753], ["O", 0.81, 0.2258, 0.8905], ["Ho", 0.7176, 0.6081, 0.371], ["Sc", 0.79, 0.132, 0.4334], ["N", 0.2048, 0.7154, 0.6244], ["O", 0.1465, 0.6825, 0.2835], ["O", 0.0385, 0.77, 0.6887], ["O", 0.1075, 0.9908, 0.4395], ["O", 0.4396, 0.322, 0.6145], ["O", 0.5054, 0.1737, 0.5524], ["O", 0.7877, 0.8269, 0.3505], ["O", 0.9986, 0.0812, 0.2874], ["O", 0.6828, 0.9594, 0.5534], ["N", 0.0746, 0.8675, 0.3394], ["Sc", 0.2007, 0.8762, 0.278], ["O", 0.0637, 0.0275, 0.8869], ["O", 0.8189, 0.4802, 0.5025], ["Sc", 0.706, 0.641, 0.8756], ["Sc", 0.6281, 0.3322, 0.6112], ["Sc", 0.3563, 0.772, 0.6785], ["O", 0.8804, 0.4357, 0.6828], ["O", 0.1661, 0.8255, 0.8005], ["Sc", 0.8751, 0.4339, 0.8759], ["O", 0.7088, 0.5329, 0.6086], ["Ho", 0.5365, 0.0481, 0.3399], ["Sc", 0.8633, 0.2607, 0.6624], ["O", 0.8729, 0.7135, 0.4341], ["Sc", 0.0324, 0.7097, 0.3957], ["Ho", 0.6116, 0.7919, 0.4913], ["N", 0.1081, 0.1228, 0.5507], ["N", 0.5865, 0.2519, 0.686], ["Sc", 0.1761, 0.1994, 0.4596], ["Ho", 0.5056, 0.5408, 0.6053], ["Sc", 0.3861, 0.8481, 0.4323], ["Sc", 0.5875, 0.8022, 0.3552], ["N", 0.9699, 0.789, 0.5774], ["Sc", 0.8844, 0.0243, 0.5562], ["O", 0.6806, 0.785, 0.7055], ["O", 0.708, 0.9372, 0.8129], ["O", 0.9183, 0.1915, 0.514], ["Ho", 0.3955, 0.2671, 0.7026], ["Sc", 0.7811, 0.163, 0.8057], ["Ho", 0.789, 0.6466, 0.5298], ["O", 0.42, 0.7841, 0.5041], ["O", 0.4306, 0.485, 0.6925], ["O", 0.8967, 0.4193, 0.2616], ["Sc", 0.3205, 0.1663, 0.5656], ["O", 0.0325, 0.8388, 0.2332], ["O", 0.5542, 0.5732, 0.5144], ["Sc", 0.8174, 0.97, 0.7395], ["O", 0.4493, 0.7044, 0.6262], ["O", 0.8896, 0.7906, 0.8522], ["N", 0.191, 0.6708, 0.4127], ["N", 0.7067, 0.4544, 0.8801], ["O", 0.0159, 0.9947, 0.7342], ["O", 0.6464, 0.9564, 0.2946], ["N", 0.3615, 0.2541, 0.4872], ["Sc", 0.4057, 0.2463, 0.8365], ["Sc", 0.3883, 0.969, 0.8121], ["Sc", 0.07, 0.9301, 0.5188], ["O", 0.9663, 0.1225, 0.4056], ["H", 0.027, 0.8618, 0.1961], ["H", 0.4114, 0.5294, 0.3124], ["H", 0.7128, 0.623, 0.2477], ["H", 0.7414, 0.013, 0.2869], ["H", 0.7501, 0.1719, 0.9193], ["H", 0.3867, 0.0434, 0.9119], ["H", 0.6423, 0.3658, 0.8999], ["H", 0.1421, 0.1186, 0.8896]]}, "definitions": "The barrier for holes is the channel's valence edge less the insulator's, and that for electrons is the insulator's conduction edge less the channel's. By our own rule, the glass's valence edge passes over one filled level for every 20 anions, which in oxides usually puts it 0.2 to 0.7 eV under the highest, and with nitrogen can put it further. Its conduction edge passes over up to as many empty levels that are spread over fewer than ten atoms.", "run_times": ["r²SCAN and HSE06 on the channel in our DFT code, 2 runs (3 to 12 atoms): 24 to 45 s each on 16 vCPUs (AMD EPYC, Intel Xeon).", "melt, quench and vibrations of the glass with PET-MAD, 6 runs (106 atoms): 2,029 to 2,406 s each on 4 vCPUs (AMD EPYC).", "r²SCAN relaxation of the glass in our DFT code, 6 runs (106 atoms): 216 to 1,196 s each on 16 vCPUs (AMD EPYC, Intel Xeon).", "levels of the glass in our DFT code, once with HSE06 and twice with dielectric-dependent PBE0, 6 runs (106 atoms): 260 to 444 s each on 16 vCPUs (AMD EPYC).", "melt and quench of the film with PET-MAD, 16 runs (139 atoms): 805 to 3,148 s each on 4 vCPUs (AMD EPYC, Intel Xeon).", "relaxation of the sheet on the film with PET-MAD and D3, 16 runs (175 atoms): 411 to 931 s each on 4 vCPUs (AMD EPYC).", "r²SCAN+rVV10 relaxation of the stack in our DFT code, 16 runs (175 atoms): 119 to 485 s each on 16 vCPUs (AMD EPYC, Intel Xeon)."]}